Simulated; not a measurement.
{"film": "amorphous In–Ga–Zn oxide (In:Ga:Zn = 2:1:3)", "defect": "one H in an oxygen vacancy", "method": "Plane-wave PAW DFT in VASP 6.6.1, with the potentials In_d, Ga_d_GW, Zn, O and H, at 450 eV, in a periodic amorphous cell of about 72 metal atoms, made self-consistent at the one k-point (¼, ¼, ¼). Each run begins with a rough one in PBEsol, which in a charged cell gives a BRMIX warning, as it starts from neutral atoms. Every run is a single point at a structure that r²SCAN relaxed in our DFT code, in a cell that a learned potential had quenched. A defect's structure is a minimum from a search about one site. It needn't be the lowest there, nor its charge the stable one. The cell has one defect for about 100 O, and a uniform background cancels any charge. Its O are matched to the perfect film's by the least movement, which also names any vacant site, and a distance from the defect is from the nearest of that site and its H. r²SCAN and LAK are meta-GGAs, and HSE06 is a screened hybrid. A shift is a core electron's binding energy, as XPS sees it, less its element's mean in the perfect cell. An initial-state shift has no hole, and is that of the depth of r²SCAN's 1s level, for the metals too. A shift with the hole comes from the cost in total energy of taking an electron from one atom's O 1s, In 3d, Ga 2p or Zn 2p shell and out of the cell, while the valence electrons relax, without spin, and the atoms and the other core electrons are held. That cost less the 1s level's depth is set against its mean over eight O, or two atoms of that metal, drawn at random from the perfect cell, and the difference is added to the initial-state shift. A defect's cell is aligned with the perfect one on the levels of the half of the atoms that lie furthest from the defect. The atoms described are any hydroxyl's O, the nearest metal to any H on metal and, where electrons are trapped, the nearby metal or pair of metals whose spheres gain most s electrons in r²SCAN. Beside an H, those must also match the metals that hold the electrons in our DFT code. If that leaves no O or no metal, the most changed one is added, which is that within 4 Å whose 1s level the defect moves most, up or down. In, Ga and Zn count as bonded to O within 2.65, 2.35 and 2.5 Å, and to H within 2.45, 2.2 and 2.25, and H to O within 1.3.", "film's_making": "The film is modelled by 7 cubic, periodic and stoichiometric cells of 162 atoms, with no surface and no hydrogen of their own. A learned potential cooled each from a melt, at 10 K/ps from 1,900 to 700 K, at no pressure. 3 more of this film's cells were dropped for beginning to crystallise. r²SCAN relaxed the cells to zero pressure, though a cube keeps a shear stress of about 1 GPa, and aged them: it put a vacancy (neutral, and +2) or a proton at each O, or a hydride beside each metal atom, relaxed, undid that and relaxed again, and kept any form that was over 0.04 eV lower with no O–O or metal–metal bond. A wider search can still find lower ones. A sputtered or ALD film isn't made so, and its structure may differ.", "known_errors": "An initial-state shift can have the wrong sign beside a defect: in our first 450 or so defects, r²SCAN's hole added 0.4 to 1.0 eV at a hydroxyl, and took 0.3 to 1.0 eV from a metal with trapped electrons, 0.2 ± 0.1 from a hydride's metal and 0.1 ± 0.2 from an O beside a vacancy. Beside a charged defect that was alone, with no free carriers, the shifts would be roughly 0.2 eV higher for each positive charge and lower for each negative one, which can be 100% of them, and that isn't added. The few drawn atoms leave the zero of the shifts with a hole unsure by about 0.04 eV, or 8% of a shift of 0.5 eV. In five defects' cells, a cutoff of 600 eV or four k-points moved r²SCAN's shifts by at most 0.01 eV, or 2% of their mean size. Between gases, such shifts were within about 5% of those of PySCF with all electrons, though each metal had only two or three gases. No larger cell was tried, and no second code has repeated a film.", "lab_check": "Against hydroxyls' measured O 1s shifts in eight crystalline hydroxides and oxyhydroxides, r²SCAN's were 14% (0.16 eV) off on average, mostly too small, which passes our bar of 25%. LAK's and HSE06's were 12% off. In amorphous InGaZnO₄, ZnGa₂O₄ and ZnAl₂O₄, seven separations of O 1s from a metal's line, less the same in that metal's own oxide, were 92% (0.23 eV) off in r²SCAN, which misses that bar, though the sources themselves scatter by 0.1 to 0.3 eV. The shifts of metal–metal bonds in GaSe and InSe had the right sign and were 33% too small, but are too few for a test. No shift at a vacancy or a hydride was checked.", "series": "XPS shifts: single H atoms in oxygen vacancies in amorphous In–Ga–Zn oxide (In:Ga:Zn = 2:1:3)", "cell": {"name": "cell 2, site 126", "atoms_with_no_defect": "In24 Ga12 Zn36 O90", "side_Å": 12.63, "film's_density_g/cm³": 6.06}, "charge": "−1", "hydrogen_is": "H on metal", "metals_about_the_vacant_site_in_the_perfect_film": "In2Zn2", "atoms_within_4_Å_of_the_defect_or_described_below,_by_their_numbers_in_this_cell,_xyz_in_Å": "the vacant site: 0.26 0.57 0.16; H 161: 0.00 0.00 0.00; Zn 65: -0.66 -0.11 1.63; In 8: 1.54 -0.65 -0.63; Zn 36: 1.76 1.64 1.57; O 143: 1.03 2.87 0.29; O 151: -1.55 1.65 1.38; In 19: -0.89 2.81 -0.44; O 81: 0.93 0.23 2.75; O 100: 2.96 0.90 0.18; O 119: -1.43 -1.84 1.72; O 77: 0.10 -0.04 -2.92; O 153: 0.99 -2.68 -0.96; O 101: -1.69 1.61 -1.91; O 147: -2.15 -2.12 -0.83; Zn 57: -0.42 -3.09 0.48; In 12: -1.59 -1.13 -2.59; O 85: 2.80 -1.63 0.89; Zn 46: -3.16 -1.51 0.71; O 105: 2.86 -0.40 -2.20; Zn 55: 1.97 -1.54 2.66; O 114: 0.27 3.35 -2.22; Zn 52: -1.00 2.86 2.88; Ga 31: 1.83 3.75 -1.27; O 95: 0.83 -3.15 2.18; In 15: 1.26 4.05 3.29", "about_this_form": ["A wider search in r²SCAN has since found a lower form at this site and charge.", "In r²SCAN this form's highest filled level lies over the conduction edge or within 0.3 eV of it, so in a larger cell the band may take its electrons.", "Its H is bonded as at charge +1, and metals nearby trap the two further electrons. Except in Ga-rich films with no In, such forms nearly always lie over their site's form at +1 in HSE06, even with the Fermi level at the conduction edge."], "atoms": [{"line": "O 1s of atom 143", "is": "the most changed O within 4 Å", "neighbours_(and_how_many_O_each_metal_has)": "Zn at 1.92 Å (4 O), Ga at 1.97 Å (5 O), In at 2.06 Å (5 O)", "from_the_defect_Å": 2.42, "in_the_perfect_film": "Zn at 1.96 Å (4 O), Zn at 1.98 Å (4 O), In at 2.08 Å (5 O), In at 2.51 Å (6 O)", "moved_from_there_Å": 1.74, "initial-state_shift_in_r²SCAN_eV": -0.76, "of_which_the_change_from_the_perfect_film_eV": -0.69, "shift_with_the_hole_eV": {"r²SCAN": -0.81, "LAK": -0.83, "HSE06": -0.85}}, {"line": "Zn 2p of atom 65", "is": "the nearest metal to an H on metal", "neighbours": "O at 1.90, 1.98 and 1.98 Å; H at 1.76 Å; nearest metal Zn at 2.99 Å", "from_the_defect_Å": 1.76, "in_the_perfect_film": "O at 1.90, 1.96, 1.99 and 2.02 Å; nearest metal Zn at 2.83 Å", "moved_from_there_Å": 0.17, "initial-state_shift_in_r²SCAN_eV": 0.8, "of_which_the_change_from_the_perfect_film_eV": 0.67, "shift_with_the_hole_eV": {"r²SCAN": 0.5, "LAK": 0.46, "HSE06": 0.49}}, {"line": "In 3d of atom 15", "is": "a metal with a share of the trapped electrons", "neighbours": "O at 2.05, 2.27, 2.29 and 2.58 Å; nearest metal Zn at 2.59 Å", "from_the_defect_Å": 4.78, "in_the_perfect_film": "O at 2.05, 2.08, 2.17, 2.19 and 2.22 Å; nearest metal Zn at 2.99 Å", "moved_from_there_Å": 0.28, "s_electrons_gained_in_r²SCAN": 0.19, "initial-state_shift_in_r²SCAN_eV": 0.16, "of_which_the_change_from_the_perfect_film_eV": 0.26, "shift_with_the_hole_eV": {"r²SCAN": -0.43, "LAK": -0.46, "HSE06": -0.52}}, {"line": "Zn 2p of atom 52", "is": "a metal with a share of the trapped electrons", "neighbours": "O at 1.96, 2.01 and 2.07 Å; nearest metal In at 2.59 Å", "from_the_defect_Å": 3.77, "in_the_perfect_film": "O at 1.94, 1.98, 1.98 and 1.99 Å; nearest metal In at 3.09 Å", "moved_from_there_Å": 0.25, "s_electrons_gained_in_r²SCAN": 0.07, "initial-state_shift_in_r²SCAN_eV": 0.75, "of_which_the_change_from_the_perfect_film_eV": 0.69, "shift_with_the_hole_eV": {"r²SCAN": 0.17, "LAK": 0.09, "HSE06": 0.11}}], "other_atoms_within_4_Å": {"columns": "the atom (and its neighbours), its distance from the defect in Å, its initial-state shift in r²SCAN, and the change in that from the perfect film, in eV", "rows": ["In 8 (4 O and 1 H, was 5 O) 1.79 0.15 0.39", "Zn 36 (4 O) 2.32 0.17 0.23", "O 151 (In2Zn2) 2.43 0.43 0.48", "In 19 (5 O, was 6 O) 2.59 -0.26 -0.33", "O 81 (InZn3) 2.69 0.53 0.39", "O 100 (In2GaZn, was InGaZn2) 2.72 -0.53 0.00", "O 119 (InZn3) 2.90 -0.38 -0.12", "O 77 (In2Zn, was In3Zn) 2.92 -0.35 -0.17", "O 153 (In2Zn2) 3.01 -0.22 -0.11", "O 101 (In3, was In4) 3.02 -0.32 -0.38", "O 147 (In2Zn2, was In2Zn) 3.13 -0.25 -0.09", "Zn 57 (5 O, was 4 O) 3.16 -0.27 0.04", "In 12 (5 O) 3.24 0.26 -0.05", "O 85 (In2Zn2) 3.36 -0.57 -0.09", "Zn 46 (5 O) 3.57 -0.44 -0.11", "O 105 (In2GaZn) 3.63 0.01 -0.03", "Zn 55 (5 O) 3.66 -0.05 0.11", "O 114 (In2GaZn, was In2Ga) 3.66 -0.73 -0.45", "Ga 31 (5 O, was 4 O) 3.83 -0.32 -0.22", "O 95 (InZn3) 3.92 -0.66 -0.02"]}, "initial-state_shifts_in_r²SCAN_of_the_cell's_89_O": {"mean_change_from_the_perfect_film_of_the_13_within_4_Å_eV": -0.1, "greatest_eV": {"here": 0.84, "at_the_same_sites_in_the_perfect_film": 0.79}, "number_over_+0.8_eV": {"here": 1, "at_the_same_sites_in_the_perfect_film": 0}}, "rough_addition_to_the_shifts_beside_the_defect_if_it_were_alone,_with_no_background_or_free_carriers,_as_a_point_charge_in_the_film's_calculated_static_permittivity_eV": -0.19, "mean_seconds_for_one_hole_on_16_vCPUs,_with_the_last_two_starting_from_r²SCAN's_orbitals": {"the start in PBEsol": 232, "r²SCAN": 399, "LAK": 473, "HSE06": 2521}, "run_times": ["r²SCAN ground state, with core levels and field gradients, in VASP, 2 runs (162 atoms): 706 to 1,687 s each on 16 vCPUs (AMD EPYC, Intel Xeon).", "single points with a core hole in r²SCAN, then LAK, then HSE06, in VASP, 4 runs (162 atoms): 2,342 to 4,377 s each on 16 vCPUs (AMD EPYC, Intel Xeon).", "LAK ground state, with core levels and field gradients, in VASP (162 atoms): 753 s on 16 vCPUs (AMD EPYC).", "HSE06 ground state, with core levels and field gradients, in VASP (162 atoms): 3,214 s on 16 vCPUs (AMD EPYC)."]}